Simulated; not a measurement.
{"property": "hyperfine couplings of a paramagnetic defect, as ESR and ENDOR would see them", "host": "germanium", "formula": "Ge", "defect": "Ga on a site of Ge next to a vacancy of Ge", "symbol": "Ga_Ge–v_Ge", "charge": 0, "spin_S": "1/2", "method": "Every coupling is calculated by DFT, and not measured, in the plane-wave PAW program VASP 6.6.1 (a patched build), with the tensors as in Szász, Hornos, Marsman and Gali (Phys. Rev. B 88, 075202). Each is under its method's name: the screened hybrid HSE06; DD-PBE0, an unscreened hybrid with a share of 1/ε∞ = 0.065 of exact exchange (with ε∞ from HSE06 in our DFT code); the meta-GGA r²SCAN; or the GGA PBEsol. With less exact exchange a trapped carrier tends to spread further. The cell has 216 sites, on the measured lattice (at 298 K, doi:10.1107/S0021889875010965), with one mean-value k-point, a cutoff of 280 eV and the PAW files Ga_GW and Ge_GW. The starting structure and the spin came from an earlier search over sites, shapes and spins, in r²SCAN and HSE06 in our DFT code. HSE06 relaxed it at that spin, aiming at forces under 0.05 eV/Å. Each method was then made self-consistent at that one structure and spin, from HSE06's orbitals. To show the one k-point's error, which is probably smaller in the hybrids, PBEsol was also run on a 2×2×2 Monkhorst–Pack mesh. It leaves out the frozen core's polarisation at Ga and Ge. No quadrupole coupling is given for Ga and Ge, as the field gradient there depends too much on the PAW file or on spin–orbit coupling. The calculation is scalar-relativistic, with no spin–orbit coupling, and so has no g shift and no orbital term. It has no vibrations either. Nuclear spins, moments and abundances are from EasySpin's table, after Stone (IAEA INDC(NDS)-0658 and 0650).", "lab_check": "For nuclei other than transition-metal guests' own, the method passed its check against 73 measured couplings of 45 centres: HSE06's median error in a coupling's size was 7%, with 65 within 30%. DD-PBE0's was 7%, r²SCAN's 10% and PBEsol's 19%. HSE06's median error in 16 measured quadrupole couplings' sizes was 8%, and 58 of 71 centres had the point group of their source's model. Signs weren't checked, and many of the measured values were read from abstracts or from others' tables. Another 8 measured centres have no finished calculation.", "known_error": "In tests in HSE06 on a few centres, the largest coupling of the atom with the most spin changed by up to 7% in a cell twice as large (5 centres, in SiC, AlN, Si₃N₄ and HfO₂), by up to 3% with a higher cutoff and finer grids (9 centres), and by under 1% when relaxed further (10). In the first two of those tests, weaker couplings changed by up to 11% and 6%. All of those were at the Γ point. For five more centres in smaller cells of InGaZnO₄, In₂O₃ and ZnO, three of them at a mean-value point, the higher cutoff and finer grids changed none by over 4%. In narrower gaps the spin reaches further, and the errors are larger: for Se⁺ in Si, in PBEsol, 512 sites on a mesh changed the nearest Si's coupling by about 20%, and a weaker one by over a factor of two. Each PAW file was tested on a few small radicals or free ions, against all-electron X2C in PySCF in the same functional, with the coupling's operator by our own code. Each isotope below has VASP's error in a for the worst test with s-like spin, and for the worst with pure p or d spin, whose a comes from polarisation alone, where there was such a test. Those errors are percentages of the all-electron HSE06 value, and a positive one lies on the side away from zero. With p or d spin, much of r²SCAN's and PBEsol's difference from HSE06 in a is this error in the core's treatment, so b and the atoms' spins compare the functionals more fairly. The field gradients weren't tested in that way. Quadrupole couplings of B, Zn, Ga, Ge and In may be somewhat off. Searching 61 defects again, with three times the random moves, found a lower state at 7 of their 183 stable charges (4%).", "definitions": "Couplings are for H = S·A·I, with the state's whole spin S, and include the sign of the isotope's magnetic moment. The isotropic part a is the contact term. The axial part b is half of the dipolar principal value of largest size, so an axial tensor has a + 2b along its axis and a − b across it. At g = 2, 28.0 MHz splits a line by 1 mT. Vzz is the electric field gradient's principal value of largest size, and η is |Vxx − Vyy|/|Vzz|. In the methods other than HSE06, b and Vzz are from the principal values whose axes lie nearest to HSE06's. An atom's spin is the net spin, in electrons, of all the space that is nearer to it than to any other atom, so a vacancy's is shared among its neighbours. The parts by angular momentum are those within its PAW sphere, which misses much of a diffuse orbital and can take in some of a neighbour's. Places are in Å from the defect's middle. They and the axes are in the Cartesian frame of the primitive cell below. A small v is a vacancy.", "notes": ["In PBEsol on the mesh a level is partly filled, or a filled one lies above an empty one, so there the state isn't a gapped ground state at this spin.", "In PBEsol the largest coupling of the atom with the most spin differs between the one k-point and the mesh by 51% of the larger, so the other methods' values may be rough too."], "structure_in_HSE06": {"in_words": "One Ga lies on a 4-fold site of Ge, with 3 Ge at 2.42 to 2.43 Å. A 4-fold site of Ge is empty, 2.62 Å from the Ga.", "atoms_as_element_x_y_z_spin": ["Ga -0.76 0.75 0.76 0.00", "Ge 1.94 -2.02 0.44 0.05", "Ge -0.44 -2.02 -1.95 0.05", "Ge 2.05 0.55 -2.05 0.38", "Ge -2.06 -0.81 2.06 0.01", "Ge -2.05 2.06 -0.82 0.00", "Ge 0.82 2.07 2.05 0.00"]}, "spin_on_all_atoms_by_element": {"HSE06": {"Ga": 0.0, "Ge": 1.0}, "DD-PBE0": {"Ga": 0.0, "Ge": 1.0}, "r²SCAN": {"Ga": 0.0, "Ge": 1.0}, "PBEsol": {"Ga": 0.01, "Ge": 0.99}, "PBEsol on the mesh": {"Ga": 0.02, "Ge": 0.98}}, "isotopes": {"⁶⁹Ga": {"I": "3/2", "γ/2π_MHz/T": 10.248, "Q_barn": 0.171, "natural_abundance_percent": 60.108, "tests_on_radicals": {"with s-like spin": {"all_electron_a_in_HSE06_MHz": 1783, "VASP's_error_percent": {"HSE06": 1, "r²SCAN": -4, "PBEsol": 1}}, "with pure p spin": {"all_electron_a_in_HSE06_MHz": -310, "VASP's_error_percent": {"HSE06": 6, "r²SCAN": 39, "PBEsol": 2}}, "VASP's_error_in_b_in_HSE06_percent": 3}}, "⁷³Ge": {"I": "9/2", "γ/2π_MHz/T": -1.49, "Q_barn": -0.19, "natural_abundance_percent": 7.73, "tests_on_radicals": {"with s-like spin": {"all_electron_a_in_HSE06_MHz": -209, "VASP's_error_percent": {"HSE06": 1, "r²SCAN": -2, "PBEsol": 1}}, "with pure p spin": {"all_electron_a_in_HSE06_MHz": -60.2, "VASP's_error_percent": {"HSE06": -3, "r²SCAN": -14, "PBEsol": 0}}, "VASP's_error_in_b_in_HSE06_percent": 1}}}, "about_the_shells": "No symmetry was imposed on the runs. The approximate point group has those of the crystal's operations that keep the nearby atoms within 0.07 Å (0.2 Å in a flexible network, if its bonds match), and the main spins and their couplings within 15%, in HSE06 or on a mesh if one was run. Spins and tensors are averaged over it, since the supercell and its k-point often have less symmetry than the defect. Where they split like nuclei by more than that, the group found is too low. A shell is the nuclei of one element that lie about as far from the defect's middle and whose principal values match within about 5% of the largest, by symmetry or by chance. Its values are their mean, and its place, neighbours and axis are those of one of them. Only the defect's own atoms, those with the most spin and the most strongly coupled are given, and none that lies nearly as close to the defect's image in the next cell. The values are for one frozen structure, whose spin can be gathered on fewer atoms than ESR finds. A real centre that hops or tunnels between like distortions shows their average, and one on another of the host's sites may differ.", "approximate_point_group": "Cs", "shells": [{"nucleus": "⁶⁹Ga", "count": 1, "role": "the defect's own", "place_Å": "-0.76 0.75 0.76", "from_the_nearest_atom_with_the_most_spin_Å": 3.98, "neighbours": "3 Ge at 2.42 to 2.43 Å", "spin_on_each_atom": {"HSE06": -0.001, "DD-PBE0": 0.004, "r²SCAN": 0.001, "PBEsol": 0.012, "PBEsol on the mesh": 0.017}, "spin_in_its_sphere_in_HSE06": {"p": -0.002, "d": 0.001}, "isotropic_a_MHz": {"HSE06": 5.97, "DD-PBE0": 13.9, "r²SCAN": 11.7, "PBEsol": 24.0, "PBEsol on the mesh": 19.3}, "axial_b_MHz": {"HSE06": 0.86, "DD-PBE0": 1.19, "r²SCAN": 0.78, "PBEsol": -1.29, "PBEsol on the mesh": -1.07}, "principal_values_in_HSE06_MHz": [7.7, 5.89, 4.32]}, {"nucleus": "⁷³Ge", "count": 1, "role": "the one with the most spin in HSE06", "caution": "Some of these results are doubtful; see the notes after them.", "place_Å": "2.05 0.55 -2.05", "neighbours": "3 Ge at 2.47 to 2.48 Å", "spin_on_each_atom": {"HSE06": 0.384, "DD-PBE0": 0.3, "r²SCAN": 0.358, "PBEsol": 0.203, "PBEsol on the mesh": 0.109}, "spin_in_its_sphere_in_HSE06": {"s": 0.056, "p": 0.166, "d": -0.001}, "isotropic_a_MHz": {"HSE06": -195, "DD-PBE0": -162, "r²SCAN": -181, "PBEsol": -122, "PBEsol on the mesh": -58.7}, "axial_b_MHz": {"HSE06": -17.3, "DD-PBE0": -13.2, "r²SCAN": -16.5, "PBEsol": -8.53}, "principal_values_in_HSE06_MHz": [-230, -178, -178], "axis_of_b_in_HSE06": "0.57 0.59 -0.57", "notes_on_the_results": {"caution": ["Between the one k-point and the mesh, PBEsol differs by over a third in this shell's largest hyperfine coupling, so every method is rough there."]}}, {"nucleus": "⁷³Ge", "count": 2, "caution": "Some of these results are doubtful; see the notes after them.", "place_Å": "1.94 -2.02 0.44", "from_the_nearest_atom_with_the_most_spin_Å": 3.58, "neighbours": "3 Ge at 2.48 to 2.53 Å", "spin_on_each_atom": {"HSE06": 0.05, "DD-PBE0": 0.041, "r²SCAN": 0.043, "PBEsol": 0.029, "PBEsol on the mesh": 0.053}, "spin_in_its_sphere_in_HSE06": {"s": 0.012, "p": 0.015, "d": 0.002}, "isotropic_a_MHz": {"HSE06": -43.8, "DD-PBE0": -31.8, "r²SCAN": -40.3, "PBEsol": -19.1, "PBEsol on the mesh": -43.6}, "axial_b_MHz": {"HSE06": -1.9, "DD-PBE0": -1.48, "r²SCAN": -1.75, "PBEsol": -0.96, "PBEsol on the mesh": -1.83}, "principal_values_in_HSE06_MHz": [-47.6, -42.4, -41.4], "axis_of_b_in_HSE06": "0.64 -0.60 0.49", "notes_on_the_results": {"caution": ["Between the one k-point and the mesh, PBEsol differs by over a third in this shell's largest hyperfine coupling, so every method is rough there."]}}, {"nucleus": "⁷³Ge", "count": 2, "caution": "Some of these results are doubtful; see the notes after them.", "place_Å": "0.77 -3.54 2.02", "from_the_nearest_atom_with_the_most_spin_Å": 5.91, "neighbours": "4 Ge at 2.45 to 2.48 Å", "spin_on_each_atom": {"HSE06": 0.029, "DD-PBE0": 0.025, "r²SCAN": 0.028, "PBEsol": 0.019, "PBEsol on the mesh": 0.018}, "spin_in_its_sphere_in_HSE06": {"s": 0.005, "p": 0.013}, "isotropic_a_MHz": {"HSE06": -17.2, "DD-PBE0": -15.6, "r²SCAN": -17.8, "PBEsol": -11.9, "PBEsol on the mesh": -5.69}, "axial_b_MHz": {"HSE06": -1.49, "DD-PBE0": -1.21, "r²SCAN": -1.43, "PBEsol": -0.82, "PBEsol on the mesh": -0.83}, "principal_values_in_HSE06_MHz": [-20.2, -16.0, -15.5], "axis_of_b_in_HSE06": "0.61 0.60 -0.52", "notes_on_the_results": {"caution": ["Between the one k-point and the mesh, PBEsol differs by over a third in this shell's largest hyperfine coupling, so every method is rough there."]}}, {"nucleus": "⁷³Ge", "count": 2, "caution": "Some of these results are doubtful; see the notes after them.", "place_Å": "2.18 3.48 -4.99", "from_the_nearest_atom_with_the_most_spin_Å": 4.15, "neighbours": "4 Ge at 2.45 to 2.46 Å", "spin_on_each_atom": {"HSE06": 0.035, "DD-PBE0": 0.031, "r²SCAN": 0.034, "PBEsol": 0.024, "PBEsol on the mesh": 0.018}, "spin_in_its_sphere_in_HSE06": {"s": 0.004, "p": 0.017, "d": 0.001}, "isotropic_a_MHz": {"HSE06": -13.7, "DD-PBE0": -12.3, "r²SCAN": -13.9, "PBEsol": -9.7, "PBEsol on the mesh": -4.18}, "axial_b_MHz": {"HSE06": -1.98, "DD-PBE0": -1.62, "r²SCAN": -1.95, "PBEsol": -1.03, "PBEsol on the mesh": -0.8}, "principal_values_in_HSE06_MHz": [-17.7, -11.9, -11.5], "axis_of_b_in_HSE06": "0.60 0.57 -0.57", "notes_on_the_results": {"caution": ["Between the one k-point and the mesh, PBEsol differs by over a third in this shell's largest hyperfine coupling, so every method is rough there."]}}, {"nucleus": "⁷³Ge", "count": 1, "caution": "Some of these results are doubtful; see the notes after them.", "place_Å": "4.98 0.67 -4.98", "from_the_nearest_atom_with_the_most_spin_Å": 4.15, "neighbours": "4 Ge at 2.45 to 2.47 Å", "spin_on_each_atom": {"HSE06": 0.034, "DD-PBE0": 0.032, "r²SCAN": 0.034, "PBEsol": 0.026, "PBEsol on the mesh": 0.015}, "spin_in_its_sphere_in_HSE06": {"s": 0.004, "p": 0.017, "d": 0.001}, "isotropic_a_MHz": {"HSE06": -13.6, "DD-PBE0": -13.6, "r²SCAN": -14.5, "PBEsol": -12.2, "PBEsol on the mesh": -3.55}, "axial_b_MHz": {"HSE06": -1.93, "DD-PBE0": -1.71, "r²SCAN": -1.95, "PBEsol": -1.25, "PBEsol on the mesh": -0.61}, "principal_values_in_HSE06_MHz": [-17.4, -11.8, -11.5], "axis_of_b_in_HSE06": "0.56 0.60 -0.56", "notes_on_the_results": {"caution": ["Between the one k-point and the mesh, PBEsol differs by over a third in this shell's largest hyperfine coupling, so every method is rough there."]}}, {"nucleus": "⁷³Ge", "count": 2, "caution": "Some of these results are doubtful; see the notes after them.", "place_Å": "3.56 2.05 -0.77", "from_the_nearest_atom_with_the_most_spin_Å": 2.48, "neighbours": "4 Ge at 2.45 to 2.48 Å", "spin_on_each_atom": {"HSE06": 0.05, "DD-PBE0": 0.045, "r²SCAN": 0.047, "PBEsol": 0.035, "PBEsol on the mesh": 0.021}, "spin_in_its_sphere_in_HSE06": {"s": 0.003, "p": 0.02, "d": 0.003}, "isotropic_a_MHz": {"HSE06": -8.54, "DD-PBE0": -8.02, "r²SCAN": -9.46, "PBEsol": -6.74, "PBEsol on the mesh": -4.57}, "axial_b_MHz": {"HSE06": -2.46, "DD-PBE0": -2.14, "r²SCAN": -2.4, "PBEsol": -1.59, "PBEsol on the mesh": -0.83}, "principal_values_in_HSE06_MHz": [-13.5, -6.51, -5.65], "axis_of_b_in_HSE06": "0.58 0.66 0.48", "notes_on_the_results": {"caution": ["Between the one k-point and the mesh, PBEsol differs by over a third in this shell's largest hyperfine coupling, so every method is rough there."]}}, {"nucleus": "⁷³Ge", "count": 2, "caution": "Some of these results are doubtful; see the notes after them.", "place_Å": "0.76 4.90 -6.41", "from_the_nearest_atom_with_the_most_spin_Å": 6.29, "neighbours": "4 Ge at 2.45 to 2.46 Å", "spin_on_each_atom": {"HSE06": 0.018, "DD-PBE0": 0.018, "r²SCAN": 0.018, "PBEsol": 0.016, "PBEsol on the mesh": 0.01}, "spin_in_its_sphere_in_HSE06": {"s": 0.002, "p": 0.008}, "isotropic_a_MHz": {"HSE06": -7.42, "DD-PBE0": -6.97, "r²SCAN": -7.65, "PBEsol": -5.75, "PBEsol on the mesh": -2.58}, "axial_b_MHz": {"HSE06": -0.92, "DD-PBE0": -0.88, "r²SCAN": -0.97, "PBEsol": -0.76, "PBEsol on the mesh": -0.3}, "principal_values_in_HSE06_MHz": [-9.25, -6.61, -6.41], "axis_of_b_in_HSE06": "0.64 -0.56 0.52", "notes_on_the_results": {"caution": ["Between the one k-point and the mesh, PBEsol differs by over a third in this shell's largest hyperfine coupling, so every method is rough there."]}}], "agreement_between_methods": {"about": "Each is against HSE06. The overlap is 1 − Σ|s − s′|/Σ(|s| + |s′|) over all atoms, and is 1 where their spins are the same. The counts and the mean are over the shells above that have a principal value of 5 MHz or more in HSE06, and the mean is of the changes' sizes, in the principal value whose axis lies nearest to that of HSE06's largest.", "DD-PBE0": {"overlap_of_the_atoms'_spins": 0.87, "shells_with_the_same_sign_of_a": "8 of 8", "same_strongest_shell": true, "mean_change_in_the_largest_principal_value_percent": 24}, "r²SCAN": {"overlap_of_the_atoms'_spins": 0.94, "shells_with_the_same_sign_of_a": "8 of 8", "same_strongest_shell": true, "mean_change_in_the_largest_principal_value_percent": 13}, "PBEsol": {"overlap_of_the_atoms'_spins": 0.68, "shells_with_the_same_sign_of_a": "8 of 8", "same_strongest_shell": true, "mean_change_in_the_largest_principal_value_percent": 51}}, "host_crystal": {"space_group": "Fd-3m", "primitive_cell_Å": ["0.0000 2.8289 -2.8289", "-2.8285 -2.8288 0.0000", "0.0000 2.8289 2.8289"], "supercell_matrix": [[3, 6, 3], [3, 0, 3], [3, 0, -3]], "nearest_image_Å": 17}, "run_times": ["a rough start in PBEsol or PBEsol+U, an HSE06 relaxation, and the couplings in HSE06 and then in the three other methods, and in PBEsol on a mesh, in VASP (215 atoms): 7,481 s on 32 vCPUs (Intel Xeon)."]}